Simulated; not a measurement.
{"material": "amorphous SiO₂/largely crystalline HfO₂ with an oxide layer of 50% Ca and 50% Pb", "family": "dipole layers between amorphous silica and largely crystalline hafnia", "design": {"dopant": "Ca", "codopant": "Pb", "share": 50}, "added_cations_1e14_per_cm2": {"Ca": 3.63, "Pb": 3.63}, "method": "Learned potentials made this structure. NEP89 quenched the two films, and PET-MAD relaxed them, and then, with every mass set to 25 u, melted the middle of the stack at 5000 K, held it at 3200 K for 4.5 ps, cooled it to 1400 K in 9 ps and then to 100 K, and relaxed it. r²SCAN at 500 eV (PAW, Γ point, dipole correction) then relaxed it for up to 12 steps, towards 0.12 eV/Å. Atoms tagged 0 stayed where the potentials put them, and those tagged 2 moved as one body. The undoped stacks' and crystalline oxides' values were calculated beforehand in the DFT code, with the same PAW files. A threshold shift is the vacuum step of a blank, which is the same stack with a layer of HfO₂, less this stack's.", "check_against_measurements": "This method missed its check: for six elements, differences between mean shifts were 0.32 V off, where 0.25 was allowed and predicting no change gives 0.44. That supports a large change's direction, and not its size. The other quantities are unchecked. No measured shift was compared for Ca. No measured shift was compared for Pb.", "limits": "There is no silicon channel, gate metal or fixed charge, and the layer was put at the interface by hand. The potentials have no explicit long-range electrostatics. PET-MAD's energies favour large dipoles more than r²SCAN's do, so it probably exaggerates differences between layers. The slab's free faces can set its gap. The melt's height is fixed by an assumed volume for each oxide, which the added thickness mostly repeats.", "note": "This is one small glass. Its step scatters from glass to glass by 0.6 to 1.2 V, depending on the layer, so only the mean of many is a prediction. A state's shares are as the DFT code divides it among the atoms, and another division would give other shares.", "zero_of_the_shifts": "The blank only adds HfO₂ to HfO₂, which should shift nothing, yet its vacuum step lies 0.26 ± 0.05 V from that of the stack with no layer, for an unknown cause. So the zero of these shifts is unsure by about that much, and those from the blank were mostly more negative than the measured ones.", "threshold_shift_of_all_cells_V": {"mean": -0.841, "standard_error": 0.073, "cells": 128, "mean_from_the_stack_with_no_layer": -0.576}, "r2SCAN": {"vacuum_step_hafnia_less_silica_eV": -0.122, "slab_gap_eV": 3.417, "highest_filled_state_shares": {"O": 0.74, "Si": 0.01, "Hf": 0.03, "Ca": 0.01, "Pb": 0.21}, "lowest_empty_state_shares": {"O": 0.4, "Si": 0.01, "Hf": 0.06, "Ca": 0.06, "Pb": 0.47}, "threshold_shift_V": -0.762, "largest_force_left_eV_per_angstrom": 0.086, "dopants": {"Ca": {"effective_coordination_number": 4.61, "oxygen_bond_angstrom": 2.304, "share_of_its_oxygens_on_Si": 0.44, "share_of_its_oxygens_on_Hf": 0.62}, "Pb": {"effective_coordination_number": 3.43, "oxygen_bond_angstrom": 2.288, "share_of_its_oxygens_on_Si": 0.45, "share_of_its_oxygens_on_Hf": 0.55}}, "Si_O_Si_bridges": 44, "oxygens_on_one_Si": 8, "O_O_bonds": 0}, "structure_from_the_learned_potentials": {"cell_angstrom": [10.5, 10.5, 29.0], "elements": "O Si O O O O Si O O O Si O O Si O O Si Si Si O O Si O O O Si Si O Si O O O Si O O Si Si O O Si O Si O Si O O O O Si Si O O Si O O Si O O Si O O O O O O O Si O O O Si O O O Hf O O O O O Hf O O Hf O O Hf O O O Hf O O O Hf O O O Hf O Hf O O O O O O O O O O O Hf O O Hf Hf Hf O O Hf O O Hf Hf Hf Hf Hf Hf Hf O O O Hf Hf Hf O O O O O O Hf O Ca O Ca Ca O O Pb O O Pb Ca O O O Pb Pb", "tags": "0100100010110011011101001011001101001001100010000001001000010111011011111122122211121122122121122121112221121222221121222221212221111111211112121111111111111111", "positions_angstrom": [[7.891, 5.193, 6.318], [9.347, 1.869, 10.522], [6.822, 0.282, 8.048], [1.609, 0.13, 7.998], [1.761, 1.923, 10.268], [0.536, 1.276, 5.877], [8.693, 3.921, 6.982], [8.406, 7.182, 8.019], [2.996, 0.034, 11.268], [0.491, 7.145, 7.912], [8.903, 4.655, 10.072], [7.825, 1.84, 9.86], [2.058, 3.404, 5.368], [9.74, 7.282, 8.958], [9.767, 6.021, 10.024], [7.174, 9.111, 9.857], [4.563, 2.6, 8.257], [3.788, 6.526, 11.852], [3.569, 2.603, 14.008], [7.312, 4.689, 10.534], [5.439, 8.671, 7.751], [7.196, 8.894, 13.738], [3.94, 5.146, 5.229], [1.858, 6.798, 5.639], [3.126, 6.066, 10.415], [4.308, 0.776, 5.928], [6.354, 5.98, 10.72], [8.248, 9.066, 14.971], [6.03, 9.64, 8.902], [7.02, 7.79, 5.845], [4.072, 8.16, 11.783], [4.976, 10.142, 9.986], [7.302, 1.797, 8.314], [9.578, 8.47, 10.067], [4.41, 7.724, 5.484], [0.564, 7.515, 6.315], [8.158, 8.456, 10.904], [9.622, 7.086, 5.687], [4.414, 2.258, 5.179], [3.188, 1.654, 10.959], [9.246, 1.108, 11.891], [1.221, 1.483, 8.801], [6.127, 2.892, 8.354], [3.434, 6.524, 5.965], [5.268, 5.762, 11.932], [3.928, 3.719, 7.302], [5.436, 10.142, 5.571], [4.317, 1.161, 7.52], [8.194, 6.815, 6.439], [3.628, 3.622, 5.713], [8.135, 2.38, 7.03], [3.114, 6.174, 13.239], [0.884, 2.815, 6.297], [3.536, 6.479, 7.575], [10.154, 1.339, 9.197], [1.424, 10.497, 6.376], [8.848, 4.271, 8.543], [2.868, 0.084, 5.64], [5.616, 8.594, 6.134], [9.645, 3.47, 10.862], [0.703, 9.109, 6.058], [7.471, 7.025, 11.182], [3.622, 2.297, 12.38], [3.284, 8.358, 9.373], [10.112, 3.799, 6.209], [4.15, 2.342, 9.822], [3.836, 6.827, 9.117], [1.507, 2.741, 7.814], [5.437, 6.505, 9.457], [8.141, 9.054, 12.391], [3.769, 9.274, 10.632], [2.24, 3.492, 14.315], [10.073, 6.206, 20.125], [8.374, 8.846, 17.98], [10.07, 0.671, 22.291], [8.322, 10.055, 22.004], [3.09, 8.686, 20.051], [6.57, 9.733, 23.816], [8.321, 7.331, 21.812], [8.317, 2.082, 21.805], [3.099, 5.002, 18.118], [6.209, 10.207, 13.604], [6.462, 0.586, 16.476], [4.819, 8.585, 23.393], [1.451, 6.182, 18.099], [4.658, 0.882, 18.314], [1.318, 8.587, 23.397], [1.318, 4.808, 22.007], [2.976, 0.949, 20.184], [4.819, 10.056, 22.002], [8.318, 3.332, 23.391], [5.012, 3.52, 17.833], [8.32, 4.806, 22.005], [4.758, 8.94, 18.068], [8.326, 7.488, 19.686], [3.07, 2.04, 23.76], [3.074, 7.291, 23.769], [8.177, 6.162, 18.105], [6.569, 5.92, 22.296], [3.071, 3.484, 19.681], [10.091, 10.042, 18.654], [1.33, 0.901, 18.138], [4.817, 4.808, 22.006], [6.566, 7.292, 23.764], [6.568, 2.04, 23.759], [3.085, 6.174, 20.084], [1.519, 3.542, 17.665], [4.815, 7.332, 21.809], [10.167, 0.869, 20.176], [4.817, 2.082, 21.805], [10.066, 2.039, 23.764], [1.318, 10.057, 22.004], [3.069, 0.671, 22.29], [1.316, 7.334, 21.814], [6.594, 5.012, 16.14], [8.274, 2.328, 19.643], [8.32, 8.584, 23.395], [6.413, 3.023, 16.093], [3.068, 9.733, 23.817], [1.316, 2.084, 21.807], [4.818, 3.332, 23.391], [10.071, 9.731, 23.82], [10.066, 7.289, 23.773], [1.326, 7.423, 19.684], [10.068, 5.922, 22.299], [1.322, 2.352, 19.622], [1.317, 3.335, 23.393], [6.571, 0.669, 22.289], [3.068, 5.923, 22.298], [6.49, 10.229, 18.468], [7.801, 3.302, 17.741], [1.323, 8.932, 18.181], [6.538, 0.951, 20.097], [6.542, 4.917, 18.452], [4.831, 7.536, 19.7], [4.786, 2.378, 19.655], [6.568, 4.481, 23.818], [6.594, 6.183, 20.163], [8.408, 0.797, 18.324], [10.031, 3.319, 19.653], [4.902, 6.144, 18.229], [10.068, 4.48, 23.821], [3.042, 10.078, 18.672], [3.067, 4.481, 23.82], [7.25, 1.518, 12.634], [7.671, 2.33, 14.725], [5.072, 5.663, 14.549], [10.103, 4.923, 18.201], [6.586, 8.689, 19.838], [3.357, 5.432, 16.128], [8.659, 0.596, 15.782], [3.328, 1.264, 14.927], [6.38, 7.571, 14.213], [4.743, 10.005, 15.31], [7.588, 7.315, 16.25], [10.036, 8.666, 20.022], [6.551, 3.499, 19.954], [4.986, 3.259, 14.493], [1.289, 2.08, 16.001], [1.672, 5.599, 14.848]]}, "structure_after_r2SCAN": {"cell_angstrom": [10.5, 10.5, 29.0], "elements": "O Si O O O O Si O O O Si O O Si O O Si Si Si O O Si O O O Si Si O Si O O O Si O O Si Si O O Si O Si O Si O O O O Si Si O O Si O O Si O O Si O O O O O O O Si O O O Si O O O Hf O O O O O Hf O O Hf O O Hf O O O Hf O O O Hf O O O Hf O Hf O O O O O O O O O O O Hf O O Hf Hf Hf O O Hf O O Hf Hf Hf Hf Hf Hf Hf O O O Hf Hf Hf O O O O O O Hf O Ca O Ca Ca O O Pb O O Pb Ca O O O Pb Pb", "tags": "0100100010110011011101001011001101001001100010000001001000010111011011111122122211121122122121122121112221121222221121222221212221111111211112121111111111111111", "positions_angstrom": [[7.891, 5.193, 6.318], [9.348, 1.874, 10.533], [6.822, 0.282, 8.048], [1.609, 0.13, 7.998], [1.763, 1.95, 10.26], [0.536, 1.276, 5.877], [8.693, 3.921, 6.982], [8.406, 7.182, 8.019], [2.966, 0.036, 11.211], [0.491, 7.145, 7.912], [8.912, 4.659, 10.071], [7.833, 1.867, 9.848], [2.058, 3.404, 5.368], [9.74, 7.282, 8.958], [9.776, 6.025, 10.023], [7.182, 9.113, 9.835], [4.563, 2.6, 8.257], [3.792, 6.554, 11.814], [3.67, 2.708, 13.908], [7.324, 4.697, 10.546], [5.439, 8.671, 7.751], [7.288, 9.034, 13.643], [3.94, 5.146, 5.229], [1.858, 6.798, 5.639], [3.14, 6.074, 10.381], [4.308, 0.776, 5.928], [6.37, 6.002, 10.706], [8.337, 9.209, 14.87], [6.03, 9.64, 8.902], [7.02, 7.79, 5.845], [4.1, 8.179, 11.732], [4.978, 10.158, 9.974], [7.302, 1.797, 8.314], [9.601, 8.492, 10.024], [4.41, 7.724, 5.484], [0.564, 7.515, 6.315], [8.189, 8.471, 10.868], [9.622, 7.086, 5.687], [4.414, 2.258, 5.179], [3.191, 1.655, 10.935], [9.192, 1.152, 11.911], [1.221, 1.483, 8.801], [6.127, 2.892, 8.354], [3.434, 6.524, 5.965], [5.277, 5.797, 11.908], [3.928, 3.719, 7.302], [5.436, 10.142, 5.571], [4.317, 1.161, 7.52], [8.194, 6.815, 6.439], [3.628, 3.622, 5.713], [8.135, 2.38, 7.03], [3.098, 6.249, 13.189], [0.884, 2.815, 6.297], [3.536, 6.479, 7.575], [10.158, 1.332, 9.211], [1.424, 10.497, 6.376], [8.848, 4.271, 8.543], [2.868, 0.084, 5.64], [5.616, 8.594, 6.134], [9.662, 3.477, 10.849], [0.703, 9.109, 6.058], [7.496, 7.042, 11.141], [3.747, 2.268, 12.314], [3.292, 8.371, 9.334], [10.112, 3.799, 6.209], [4.141, 2.346, 9.798], [3.857, 6.838, 9.104], [1.507, 2.741, 7.814], [5.46, 6.509, 9.428], [8.276, 9.058, 12.334], [3.763, 9.286, 10.597], [2.323, 3.574, 14.105], [10.139, 6.294, 19.895], [8.455, 8.921, 17.78], [10.136, 0.763, 22.064], [8.389, 10.146, 21.777], [3.158, 8.771, 19.823], [6.637, 9.824, 23.588], [8.387, 7.423, 21.584], [8.384, 2.173, 21.577], [3.137, 5.093, 17.95], [6.326, 10.349, 13.449], [6.538, 0.736, 16.275], [4.886, 8.677, 23.166], [1.5, 6.267, 17.879], [4.73, 0.954, 18.098], [1.385, 8.679, 23.169], [1.385, 4.9, 21.779], [3.039, 1.032, 19.953], [4.885, 10.148, 21.774], [8.385, 3.424, 23.163], [5.108, 3.584, 17.618], [8.386, 4.898, 21.777], [4.832, 9.017, 17.845], [8.403, 7.58, 19.473], [3.137, 2.132, 23.533], [3.14, 7.383, 23.542], [8.253, 6.238, 17.91], [6.636, 6.012, 22.068], [3.148, 3.561, 19.462], [10.158, 10.122, 18.443], [1.389, 0.979, 17.914], [4.884, 4.899, 21.778], [6.632, 7.384, 23.536], [6.635, 2.132, 23.531], [3.14, 6.261, 19.859], [1.577, 3.625, 17.461], [4.882, 7.424, 21.582], [10.235, 0.962, 19.946], [4.884, 2.173, 21.577], [10.132, 2.131, 23.536], [1.385, 10.148, 21.776], [3.135, 0.763, 22.062], [1.382, 7.426, 21.587], [6.671, 5.136, 15.966], [8.348, 2.418, 19.428], [8.387, 8.676, 23.168], [6.495, 3.148, 15.935], [3.134, 9.825, 23.589], [1.382, 2.176, 21.579], [4.884, 3.424, 23.163], [10.137, 9.823, 23.592], [10.133, 7.381, 23.545], [1.38, 7.512, 19.463], [10.135, 6.014, 22.071], [1.388, 2.435, 19.404], [1.384, 3.426, 23.165], [6.638, 0.761, 22.061], [3.134, 6.014, 22.07], [6.567, 10.314, 18.256], [7.895, 3.401, 17.541], [1.381, 9.009, 17.973], [6.609, 1.043, 19.869], [6.608, 5.021, 18.261], [4.899, 7.63, 19.474], [4.862, 2.455, 19.436], [6.635, 4.572, 23.591], [6.661, 6.284, 19.944], [8.476, 0.88, 18.102], [10.1, 3.406, 19.434], [4.955, 6.216, 18.027], [10.135, 4.571, 23.593], [3.106, 10.161, 18.455], [3.134, 4.572, 23.593], [7.156, 1.77, 12.541], [7.76, 2.507, 14.551], [5.092, 5.831, 14.496], [10.153, 4.992, 17.968], [6.655, 8.785, 19.62], [3.386, 5.503, 15.963], [8.75, 0.772, 15.594], [3.467, 1.409, 14.881], [6.442, 7.726, 14.112], [4.836, 10.099, 15.179], [7.771, 7.378, 16.044], [10.105, 8.764, 19.821], [6.622, 3.59, 19.748], [5.09, 3.398, 14.307], [1.363, 2.126, 15.806], [1.654, 5.607, 14.748]]}, "run_times": ["melt and quench of 2 cells with the learned potential PET-MAD, 64 runs (160 atoms): 2,418 to 5,605 s each on 4 vCPUs (AMD EPYC, Intel Xeon).", "r²SCAN relaxation, 128 runs (160 atoms): 101 to 1,026 s each on 16 vCPUs (AMD EPYC, Intel Xeon).", "HSE06 single point, 4 runs (160 atoms): 413 to 654 s each on 16 vCPUs (AMD EPYC)."]}